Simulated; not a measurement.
{"formula": "Zr12Zn3Al", "space_group": "P4/mmm", "property": "Bader charges", "method": {"name": "r²SCAN, with Bader's analysis of the density", "program": "our DFT code", "known_error": "In our tests on over 100 crystals, our DFT code's and VASP's mean charges of an element differed by 0.01 e in the median, and by about 0.3 e at most, in perchlorates, where our DFT code's match a calculation with all the electrons."}, "notes": ["A Bader charge is not an oxidation state: in a salt it's usually smaller, and in an alloy it also counts how the atoms share the space.", "Our own script averages the atoms' charges, and gives any maximum of the density on a bond between two like atoms of a non-metal or metalloid to those atoms.", "Electrons between the atoms, as in an electride, count as an atom's unless the density has a maximum there."], "values": {"mean_charges_e": {"Zr": 0.46, "Zn": -1.39, "Al": -1.28}, "mean_basin_volumes_Å3": {"Zr": 19.7, "Zn": 23.0, "Al": 24.1}}, "structure": {"cell": {"a": 4.352, "c": 17.401}, "sites": [["Zr", "1a", 0, 0, 0], ["Zr", "1b", 0, 0, 0.5], ["Zr", "2g", 0, 0, 0.2487], ["Zr", "4i", 0, 0.5, 0.1248], ["Zr", "4i", 0, 0.5, 0.3746], ["Zn", "1c", 0.5, 0.5, 0], ["Zn", "2h", 0.5, 0.5, 0.2486], ["Al", "1d", 0.5, 0.5, 0.5]], "relaxed_in": "r²SCAN", "starting_structure": "a calculated one from the Alexandria database"}, "ground_state": {"method": "r²SCAN", "program": "our DFT code", "energy_above_hull_meV_per_atom": 24, "magnetic_order": "none"}, "run_times": {"this_property": ["Our DFT code, r²SCAN single point with Bader charges (16 atoms, 676 k-points): 22 s on 16 vCPUs (AMD EPYC)."]}}